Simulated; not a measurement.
{"formula": "Ba3TiMoO8", "space_group": "R3m", "property": "second-order optical susceptibility", "method": {"name": "r²SCAN perturbation theory to third order, for the electrons at low frequency with the ions held", "program": "The DFT code, with our own scripts for the figures over directions", "known_error": "In our tests on 17 crystals with gaps over 1.5 eV in r²SCAN, a main entry was typically 15% from the one measured with infrared light and at worst 3 times it, in NaNO₂, and small entries were far rougher."}, "notes": ["The response has local fields but no excitons, and keeps r²SCAN's own gap, which is about 3.2 eV on its k-mesh, though a mesh can miss the band edges.", "d is half of χ⁽²⁾, in Voigt's notation with x along a and z along c. Symmetry, and Kleinman's at low frequency, gives the entries that aren't listed, and all change sign in the inverted crystal.", "A powder's d is Kurtz and Perry's root mean square over orientations, which ignores phase matching. The largest d is a size, without its sign.", "Miller's ratio is the powder's d over the cube of the mean linear susceptibility.", "The remaining notes are on the crystal's structure and ground state.", "In a wide-gap oxide of Ti, V, Nb, Ta, Mo or W, the gap in r²SCAN is typically 0 to 15% below the measured edge of absorption, by our tests."], "caution": "Some of these results are doubtful; see the notes after them.", "values": {"powder_d_pm_per_V": 1.82, "largest_d_with_pump_and_harmonic_polarised_alike_pm_per_V": 2.1, "light_polarised_for_that_d": "at θ = 57° from z, at any φ", "d_pm_per_V": {"d31": -1.92, "d33": 0.7, "d22": 0.0}, "refractive_indices_for_light_polarised": {"across c": 1.902, "along c": 1.927}, "miller_ratio_pm_per_V": 0.098}, "structure": {"cell": {"a": 5.944, "c": 21.41}, "sites": [["Ba", "3a", 0, 0, 0], ["Ba", "3a", 0, 0, 0.1879], ["Ba", "3a", 0, 0, 0.4036], ["Ti", "3a", 0, 0, 0.7929], ["Mo", "3a", 0, 0, 0.6058], ["O", "3a", 0, 0, 0.5238], ["O", "3a", 0, 0, 0.8774], ["O", "9b", 0.1649, 0.8351, 0.7623], ["O", "9b", 0.1705, 0.8295, 0.2991]], "relaxed_in": "r²SCAN", "starting_structure": "a calculated one from the Alexandria database"}, "ground_state": {"method": "r²SCAN", "program": "dft", "energy_above_hull_meV_per_atom": 21, "magnetic_order": "none"}, "notes_on_the_results": {"notes": ["A vibration at Γ is imaginary, at 90i cm⁻¹, so in r²SCAN the crystal would distort, unless zero-point motion or heat holds it. The values are for the structure as it stands."]}, "run_times": {"this_property": ["r²SCAN DFPT Raman tensors and χ⁽²⁾ with their ground state (13 atoms, 3×3×3 k-mesh, further k-points of its own for the field's response): 35 s on 16 vCPUs (AMD EPYC)."]}}